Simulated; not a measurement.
{"formula": "CeAsO3", "space_group": "P2_1/m", "property": "band gap", "method": {"name": "HSE06, without phonons or spin–orbit coupling", "program": "dft", "known_error": "We have no test on such magnets, and in our tests on 44 magnetic insulators of 3d metals HSE06 missed the measured gap by 0.7 eV on average."}, "notes": ["HSE06's band edges were sought on its k-mesh, at points where the ground state's bands lie at or near their edges, and where its own levels pointed to a narrower gap. So a place that symmetry doesn't fix is usually taken from those bands, and is only rough.", "Coordinates of k are in the reciprocal axes of the conventional cell.", "The remaining notes are on the crystal's structure and ground state.", "A real form can lie above another if it is made at high pressure or temperature. DFT can also misrank two forms, as r²SCAN puts rutile above anatase, and hcp Co above bcc.", "r²SCAN+U can choose the wrong magnetic order, or give one to a crystal that really has none."], "caution": "The crystal's structure or ground state is in some doubt; see the notes after the results.", "values": {"band_gap_eV": 3.53, "gap_type": "direct", "valence_top_at": "near k = (0.5, 0.17, −0.5)", "conduction_bottom_at": "near k = (0.5, 0.17, −0.5)", "least_direct_gap_eV": 3.53, "sizes_of_the_largest_moments_within_atomic_spheres_μB": {"Ce": 0.96}}, "structure": {"cell": {"a": 4.413, "b": 5.287, "c": 6.166, "beta": 105.45}, "sites": [["Ce", "2e", 0.1626, 0.25, 0.296], ["As", "2e", 0.4224, 0.25, 0.8544], ["O", "2e", 0.8301, 0.25, 0.88], ["O", "4f", 0.3064, 0.0023, 0.657]], "relaxed_in": "r²SCAN+U (U = 1 eV on Ce)", "starting_structure": "a calculated one from the Materials Project"}, "ground_state": {"method": "r²SCAN+U", "program": "dft", "energy_above_hull_meV_per_atom": 21, "band_gap_eV": 1.8, "magnetic_order": "ferromagnetic", "kind_of_order_is_decided_in_this_method": false}, "notes_on_the_results": {"notes": ["Both edges belong to the majority spin.", "The valence bands are as high at the zone-boundary point k = (0.5, 0, 0), to within 0.01 eV.", "The remaining notes are on the crystal's structure and ground state.", "Another structure of this formula, one from the Materials Project in space group P2_1/c, lies 14 meV per atom below the crystal.", "The magnetic order is undecided, since the lowest states are too close to rank with confidence.", "The gap depends on the order: in r²SCAN+U and on the same k-points, another state, with opposed spins and no net moment, has a gap that is 0.06 eV wider."]}, "run_times": {"this_property": ["HSE06 single point with band energies (10 atoms, 48 k-points, bands at 5 k-points, spin-polarised): 2.6 min on 16 vCPUs (AMD EPYC)."]}}